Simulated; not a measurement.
{"formula": "Na4MgSi2Se6", "space_group": "C2", "property": "band gap", "method": {"name": "HSE06, without phonons or spin–orbit coupling, but for the values that name the coupling", "program": "dft", "known_error": "In our tests on 150 semiconductors to which it gave 1 to 4 eV, HSE06 missed the measured gap by 0.3 eV on average, and was up to about 1 eV too narrow in ionic ones."}, "notes": ["HSE06's band edges were sought on its k-mesh, at points where the ground state's bands lie at or near their edges, and where its own levels pointed to a narrower gap. So a place that symmetry doesn't fix is usually taken from those bands, and is only rough.", "Coordinates of k are in the reciprocal axes of the conventional cell."], "values": {"band_gap_eV": 3.75, "gap_type": "indirect, but nearly direct", "valence_top_at": "near k = (0.33, 0, 0.08)", "conduction_bottom_at": "zone-boundary point k = (0, 0, 0.5)", "least_direct_gap_eV": 3.78, "least_direct_gap_at": "near k = (0.33, 0, 0.08)", "band_gap_with_spin_orbit_eV": 3.7}, "measured": ["Measured: band gap 2.85 eV (UV-vis-NIR diffuse reflectance).", "Measured: band gap 2.85 eV (monoclinic)."], "structure": {"cell": {"a": 7.655, "b": 11.856, "c": 7.052, "beta": 106.79}, "sites": [["Na", "2a", 0, 0, 0], ["Na", "2a", 0, 0.3125, 0], ["Na", "2a", 0, 0.6369, 0], ["Na", "2b", 0, 0.4664, 0.5], ["Mg", "2b", 0, 0.8257, 0.5], ["Si", "4c", 0.1584, 0.1507, 0.5543], ["Se", "4c", 0.2298, 0.9856, 0.7305], ["Se", "4c", 0.2313, 0.8041, 0.2553], ["Se", "4c", 0.2355, 0.6598, 0.7153]], "relaxed_in": "r²SCAN", "starting_structure": "a calculated one from the Materials Project"}, "ground_state": {"method": "r²SCAN", "program": "dft", "energy_above_hull_meV_per_atom": 0, "band_gap_eV": 3.3, "magnetic_order": "none"}, "notes_on_the_results": {"notes": ["The gap with spin–orbit coupling is HSE06's, less the 0.05 eV that the coupling takes from the gap in r²SCAN on this structure."]}, "run_times": {"this_property": ["HSE06 single point with band energies (13 atoms, 3×3×3 k-mesh, bands at 9 k-points): 51 s on 16 vCPUs (AMD EPYC).", "r²SCAN+SOC single point with band energies (13 atoms, 30 k-points, with a search for the band edges over many further k-points): 62 s on 16 vCPUs (AMD EPYC).", "Together these used 30 vCPU-minutes.", "Of these, the runs added for a study of the band edges with spin–orbit coupling (methods run: r²SCAN+SOC) used 17 vCPU-minutes.", "A calculation may also rest on runs that weren't added for it."]}}